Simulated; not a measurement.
{"formula": "Sr5SiO4Br6", "space_group": "C2/c", "property": "electric field gradients and quadrupole couplings", "method": {"name": "r²SCAN", "program": "dft", "known_error": "In our tests on 74 crystals, 83 quadrupole couplings of various elements lay typically 10% from the measured ones, and within 25% four times in five, though small ones can be far off."}, "notes": ["The gradients are for atoms at rest. Vzz is the tensor's principal value of largest size. A coupling is the size of eQVzz/h, for the isotope's tabulated quadrupole moment Q (Stone, IAEA, INDC(NDS)-0833, 2021). A site's number counts its element's sites in the structure's order.", "The remaining notes are on the crystal's structure and ground state.", "The gap in r²SCAN is typically 20 to 30% too narrow, by our tests."], "caution": "Some of these results are doubtful; see the notes after them.", "structure": {"cell": {"a": 9.433, "b": 14.635, "c": 11.501, "beta": 104.13}, "sites": [["Sr", "4e", 0, 0.7092, 0.25], ["Sr", "8f", 0.0595, 0.1195, 0.487], ["Sr", "8f", 0.168, 0.4198, 0.1342], ["Si", "4e", 0, 0.9226, 0.25], ["O", "8f", 0.0778, 0.0211, 0.8716], ["O", "8f", 0.1216, 0.1452, 0.7138], ["Br", "4c", 0.25, 0.25, 0], ["Br", "4e", 0, 0.2481, 0.25], ["Br", "8f", 0.1274, 0.3526, 0.5466], ["Br", "8f", 0.1882, 0.4659, 0.8584]], "relaxed_in": "r²SCAN", "starting_structure": "a guess, made by putting other elements into another crystal's structure, and relaxing or resizing it with learned potentials"}, "values": {"sites": {"Sr1": {"Vzz_1e21_V_per_m2": 8.18, "asymmetry": 0.56, "isotope": "87Sr", "quadrupole_coupling_size_MHz": 60.4, "highest_NQR_line_MHz": 9.8}, "Sr2": {"Vzz_1e21_V_per_m2": -7.88, "asymmetry": 0.69, "isotope": "87Sr", "quadrupole_coupling_size_MHz": 58.1, "highest_NQR_line_MHz": 9.3}, "Sr3": {"Vzz_1e21_V_per_m2": -5.27, "asymmetry": 0.28, "isotope": "87Sr", "quadrupole_coupling_size_MHz": 38.9, "highest_NQR_line_MHz": 6.44}, "Si": {"Vzz_1e21_V_per_m2": -1.44, "asymmetry": 0.02}, "O1": {"Vzz_1e21_V_per_m2": 3.71, "asymmetry": 0.14, "isotope": "17O", "quadrupole_coupling_size_MHz": 2.3, "highest_NQR_line_MHz": 0.687}, "O2": {"Vzz_1e21_V_per_m2": 3.15, "asymmetry": 0.42, "isotope": "17O", "quadrupole_coupling_size_MHz": 1.95, "highest_NQR_line_MHz": 0.566}, "Br1": {"Vzz_1e21_V_per_m2": -7.04, "asymmetry": 0.97, "Vzz_axis": "at 71° to its shortest bond (to Sr)", "isotope": "79Br", "quadrupole_coupling_size_MHz": 52.5, "highest_NQR_line_MHz": 30.1}, "Br2": {"Vzz_1e21_V_per_m2": -9.68, "asymmetry": 0.28, "Vzz_axis": "at 64° to its shortest bond (to Sr)", "isotope": "79Br", "quadrupole_coupling_size_MHz": 72.3, "highest_NQR_line_MHz": 36.6}, "Br3": {"Vzz_1e21_V_per_m2": -5.56, "asymmetry": 0.07, "Vzz_axis": "at 41° to its shortest bond (to Sr)", "isotope": "79Br", "quadrupole_coupling_size_MHz": 41.5, "highest_NQR_line_MHz": 20.8}, "Br4": {"Vzz_1e21_V_per_m2": -3.15, "asymmetry": 0.37, "Vzz_axis": "at 80° to its shortest bond (to Sr)", "isotope": "79Br", "quadrupole_coupling_size_MHz": 23.5, "highest_NQR_line_MHz": 12.0}}}, "ground_state": {"method": "r²SCAN", "program": "dft", "energy_above_hull_meV_per_atom": 0, "magnetic_order": "none"}, "notes_on_the_results": {"notes": ["By Löwdin's projections, Br1's p orbital along the axis of Vzz holds 1.83 electrons, and the two across it 1.79 each on average; Br2's p orbital along the axis of Vzz holds 1.87 electrons, and the two across it 1.81 each on average; Br3's p orbital along the axis of Vzz holds 1.83 electrons, and the two across it 1.79 each on average. These counts move charge from anions to cations, so they compare only between sites with like neighbours, and to about 0.03 electron. In our tests an imbalance of under 0.2 electron followed the gradient poorly.", "Where the asymmetry is near 1, Vzz's sign and axis say little."]}, "run_times": {"this_property": ["r²SCAN single point with electric field gradients (32 atoms, 63 k-points): 32 s on 16 vCPUs (Intel Xeon).", "r²SCAN single point (32 atoms, 63 k-points): 52 s on 16 vCPUs (Intel Xeon).", "Together these used 22 vCPU-minutes."]}}